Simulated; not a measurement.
{"formula": "Pr3Ni4Ge4", "space_group": "Immm", "property": "electron–phonon coupling and superconductivity", "method": {"name": "Harmonic phonons and their coupling to the electrons by linear response in r²SCAN, without spin–orbit coupling, and then the isotropic Eliashberg equations, with an assumed μ* of 0.13, the conventional value (arXiv:cond-mat/9604124), which we take at the phonons' root mean square energy", "program": "our DFT code", "known_error": "In our tests on 39 superconductors it gave 0.3 to 5.5 times the measured transition temperature, and typically 1.3 times, on 20 its λ was typically 1.5 times the value inferred from experiment, and a few metals that hardly superconduct, or don't, got transitions of up to 12 K, but no crystal in those tests has 4f moments."}, "notes": ["The mesh of phonons stands for a supercell 12 Å wide. The electrons' smearing of 0.4 eV, with which the phonons were calculated, can hide a weak charge-density wave. For the sums over the Fermi surface, the phonons and their coupling were interpolated onto a much denser mesh.", "Spin fluctuations are left out, and if they are strong here they would lower the transition, or remove it. The 4f moments of Pr, which would break the pairs and could remove any transition, are left out.", "In our test, V and two compounds of Ni got three to five times their measured transitions, and other crystals that are rich in V, Cr or Ni may too.", "Our own script gets the gap at 0 K, which is Δ and not 2Δ, from the isotropic transition by Mitrović's fit, the coherence length from that gap, and the penetration depth from λ and the plasma energy, as means over directions for a crystal without defects.", "The remaining notes are on the crystal's structure and ground state.", "Pr is calculated as trivalent, with its 4f electrons held in the core, so their moment and levels are left out. Its PAW file is pslibrary's, regenerated with an added f projector that was set by agreement with VASP."], "caution": "Some of these results are doubtful; see the notes after them.", "values": {"electron_phonon_coupling_lambda": 0.65, "lambda_by_the_element_that_moves": {"Pr": 0.26, "Ni": 0.2, "Ge": 0.19}, "three_lowest_branches_share_of_lambda_percent": 22, "most_strongly_coupled_share_of_the_zone_that_gives_half_of_lambda_percent": 46, "superconducting_temperature_without_4f_moments_K": 2.7, "superconducting_temperature_at_other_mu_star_without_4f_moments_K": {"0.10": 3.9, "0.16": 1.8}, "superconducting_temperature_anisotropic_without_4f_moments_K": 3.2, "superconducting_temperature_by_mcmillans_formula_without_4f_moments_K": 3.0, "superconducting_temperature_by_allen_and_dynes_formula_without_4f_moments_K": 3.1, "superconducting_gap_without_4f_moments_meV": 0.42, "gap_spread_without_4f_moments_percent": 71, "london_penetration_depth_without_4f_moments_nm": 69, "coherence_length_without_4f_moments_nm": 110, "sommerfeld_coefficient_with_phonon_enhancement_mJ_per_K2_per_mol_of_formula_units": 32, "states_of_both_spins_at_fermi_level_per_eV_per_atom": 0.75, "plasma_energy_eV": 3.7, "root_mean_square_fermi_speed_1e6_m_per_s": 0.36, "coupling_weighted_logarithmic_mean_phonon_energy_meV": 12, "coupling_weighted_root_mean_square_phonon_energy_meV": 15, "lambda_times_mean_square_phonon_energy_meV2": 140, "phonon_energy_below_which_half_of_lambda_lies_meV": 13, "highest_phonon_energy_meV": 32}, "structure": {"cell": {"a": 4.124, "b": 4.183, "c": 23.999}, "sites": [["Pr", "2a", 0, 0, 0], ["Pr", "4j", 0.5, 0, 0.1485], ["Ni", "4i", 0, 0, 0.4504], ["Ni", "4j", 0.5, 0, 0.2996], ["Ge", "4i", 0, 0, 0.25], ["Ge", "4j", 0.5, 0, 0.4002]], "relaxed_in": "r²SCAN", "starting_structure": "a calculated one from the Materials Project"}, "ground_state": {"method": "r²SCAN", "program": "our DFT code", "energy_above_hull_meV_per_atom": 67, "magnetic_order_without_4f_moments": "none"}, "notes_on_the_results": {"notes": ["The anisotropic transition temperature is from equations that let the gap vary over the Fermi surface, and follow the density of states away from the Fermi level. At a quarter of that temperature, the middle 90% of the states at the Fermi level have gaps of 0.23 to 0.56 meV, a spread of 71% of their mean.", "With an eighth of the points on the mesh for the Fermi surface, λ comes out within 1%, and the transition within 0.1 K. The full mesh's density of states is within 3% of the converged one. The phonons' own mesh wasn't refined. The phonons were calculated directly at none of the wavevectors that would double the primitive cell, so an instability there could be missed.", "A run warned that the anisotropic equations gave gaps of both signs. An assumed μ* can then stand for too little repulsion, so their transition temperature may be too high.", "The remaining notes are on the crystal's structure and ground state.", "The crystal lies 67 meV per atom above another structure of this formula, one from the Materials Project in space group Immm too but with its atoms arranged differently."]}, "run_times": {"this_property": ["Our DFT code, r²SCAN single point, 2 runs (11 atoms): 13 s (49 k-points) and 45 s (384 k-points) on 4 vCPUs (Intel Xeon).", "Our DFT code, r²SCAN relaxation (11 atoms, 200 k-points, 4 steps): 23 s on 16 vCPUs (Intel Xeon).", "Our DFT code, r²SCAN DFPT electron–phonon coupling with its ground state, Boltzmann resistivity and Eliashberg equations (11 atoms, 243 k-points, 9-point q-mesh, 4,608-point fine k- and q-mesh): 1.9 h on 60 vCPUs (Intel Xeon).", "Together these used 113 vCPU-hours."]}}